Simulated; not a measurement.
{"material": "Fm-3m NiSi₂(111) on Fm-3m Rh₂P(111)", "family": "joints between two conductors", "design": {"substrate": "Rh2P", "film": "NiSi2", "fit": 1}, "method": "One abrupt interface between two stoichiometric slabs in vacuum, at 0 K, with the film strained to the substrate. Indices are on the axes of each space group's standard setting. Each crystal was relaxed beforehand in r²SCAN+rVV10 in VASP. The learned potential PET-MAD ranked its faces and endings, and with D3 chose the arrangement, and but for magnetic metals and some other magnets set the film's thinning and inner displacements and each slab's far face, which DFT holds as they are. r²SCAN+rVV10 in our DFT code (PAW, 480 eV, dipole correction) relaxed up to 6 Å on each side of the interface, and the same atoms of each slab alone, for up to three pairs of endings. The values are those of the pair with the highest work of separation less the cost of its two cuts, which is the potential's less what the bare slabs gain in DFT.", "check_against_measurements": {"summary": "The works were compared with published values for 30 pairs. The 6 pairs of solid elements, whose values rest on estimated surface energies, were 0.27 J/m² off (root mean square), but the 24 of a metal on a carbide, nitride or boride, mostly measured as liquid drops and then raised by 28% (the median by which the solid metals' calculated surface energies exceed their liquids' measured surface tensions), were 1.3 J/m² too high on average, and their differences hardly beat predicting none (1.15 against 1.26 J/m²). The work functions of 41 faces, nearly all of elements, were 0.31 eV off, and 0.11 eV too low on average. Works between other compounds, and the distance, are unchecked. About a fifth of the library was added after this comparison: most of its magnets, ordered alloys and semimetals, every crystal of over 24 atoms, and those with Pr, Nd or a noble gas.", "properties": {"work of separation": {"bar": "missed, with an error in a change of 1.18 J/m², against a bar of 0.45 and 1.44 for predicting no change", "least_change_taken_as_resolved": "1.45 J/m²"}, "contact potential": {"bar": "missed, with an error in a change of 0.41 eV, against a bar of 0.30 and 0.82 for predicting no change", "least_change_taken_as_resolved": "0.45 eV"}}}, "warnings": ["Nothing tests how far the two crystals would react in time, or whether this interface could be grown. Other faces, endings or oxygen contents can give very different values."], "substrate": {"formula": "Rh2P", "space_group": "Fm-3m", "lattice_lengths_A": [5.498, 5.498, 5.498], "face": "(111)", "cells_in_the_ending": 1, "outer_planes_before_relaxing": "Rh, P at 0.8 Å, Rh at 1.6 Å", "on_the_relaxed_bare_face": "each element's outermost atom lies at a depth of 0.0 Å for Rh and 0.7 Å for P", "bare_work_function_eV": 4.69}, "film": {"formula": "NiSi2", "space_group": "Fm-3m", "lattice_lengths_A": [5.375, 5.375, 5.375], "face": "(111)", "cells_in_the_ending": 1, "outer_planes_before_relaxing": "Si, Ni at 0.8 Å, Si at 1.6 Å", "on_the_relaxed_bare_face": "each element's outermost atom lies at a depth of 0.0 Å for Si and 0.7 Å for Ni", "note": "The lattice lengths are the unstrained crystal's, and the bare levels the strained film's.", "bare_work_function_eV": 4.78}, "fit": "1 cell of NiSi₂(111) on 1 of Rh₂P(111), with [01-1] along [10-1], in 13.1 Å² and 24 atoms; the film is strained by +2.3% and +2.3% in the plane and −1.2% along its normal", "values": {"work_of_separation_J_per_m2": 2.93, "shortest_distance_across_A": 2.5, "contact_potential_eV": 0.09}, "standard_errors": {}, "definitions": {"work_of_separation_J_per_m2": "The energy to part the interface into two relaxed slabs, with the film still strained.", "shortest_distance_across_A": "The shortest distance between an atom of the substrate and one of the film.", "contact_potential_eV": "The film's work function less the substrate's, on the bare faces that join."}, "search": ["the learned potential PET-MAD, with D3's dispersion, relaxed 32 placings, and has a work of separation of 3.47 J/m² for this one", "Rh₂P ends, before relaxing and in one cell of its face, in Rh, P at 0.8 Å, Rh at 1.6 Å", "NiSi₂ ends, before relaxing and in one cell of its face, in Si, Ni at 0.8 Å, Si at 1.6 Å"], "other_endings": [], "bonding": "shortest distance across 2.50 Å (Si–P, the film's atom first); contacts within 1.17 times their covalent radii and 0.7 Å of both atoms' shortest: Si–P 7.6 per nm² at 2.50 Å, Ni–Rh 7.6 per nm² at 2.54 Å, Si–Rh 22.9 per nm² at 2.71–2.76 Å", "structure": {"cell_A": [[3.888, 0.0, 0.0], [-1.944, 3.367, 0.0], [0.0, 0.0, 38.4]], "symbols": "Rh P Rh Rh P Rh Rh P Rh Rh P Rh Si Ni Si Si Ni Si Si Ni Si Si Ni Si", "substrate_atoms": 12, "positions_from_the_learned_potential_A": [[0.0, 2.24, 7.52], [-1.94, 3.36, 8.24], [1.95, 1.12, 9.06], [-1.94, 3.37, 10.62], [1.94, 1.12, 11.41], [0.0, 2.24, 12.2], [1.94, 1.12, 13.78], [-0.0, 2.25, 14.56], [3.89, 0.0, 15.35], [-0.0, 2.25, 16.96], [3.88, 0.0, 17.68], [1.94, 1.12, 18.59], [0.01, 2.21, 30.88], [1.95, 1.09, 30.15], [1.95, 3.33, 29.47], [1.95, 1.09, 27.87], [1.95, 3.33, 27.11], [0.01, 2.21, 26.39], [1.95, 3.33, 24.79], [0.01, 2.21, 24.09], [1.95, 1.09, 23.32], [0.01, 2.21, 21.74], [1.95, 1.08, 21.1], [1.95, 3.34, 20.12]], "relaxed_positions_A": [[0.0, 2.24, 7.52], [-1.94, 3.36, 8.24], [1.95, 1.12, 9.06], [-1.94, 3.37, 10.62], [1.94, 1.12, 11.41], [0.0, 2.24, 12.2], [1.94, 1.12, 13.78], [-0.0, 2.25, 14.57], [3.89, 0.0, 15.36], [-0.0, 2.25, 16.98], [3.89, 0.0, 17.7], [1.94, 1.12, 18.62], [-0.02, 2.23, 30.98], [1.92, 1.1, 30.25], [1.92, 3.35, 29.57], [1.92, 1.1, 27.97], [1.92, 3.35, 27.21], [-0.02, 2.23, 26.49], [1.94, 3.34, 24.89], [-0.0, 2.22, 24.18], [1.94, 1.09, 23.39], [0.01, 2.2, 21.82], [1.96, 1.08, 21.16], [1.95, 3.33, 20.2]], "largest_force_eV_per_A": 0.015}, "run_times": ["structure search with the learned potential PET-MAD and D3 (24 atoms): 106 s on 16 vCPUs (Intel Xeon).", "r²SCAN+rVV10 relaxation of a slab in our DFT code, 3 runs (12 to 24 atoms): 29 to 84 s each on 16 vCPUs (Intel Xeon).", "r²SCAN+rVV10 single point of a slab in our DFT code, 3 runs (12 to 24 atoms): 15 to 70 s each on 16 vCPUs (Intel Xeon)."]}